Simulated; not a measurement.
{"material": "amorphous Ge₂₁As₉Se₇₀", "nominal_atomic_percent": {"As": 9.0, "Ge": 21.0, "Se": 70.0}, "how_its_cells_were_made": "A learned potential (a NEP) cooled 6 melts of about 100 atoms (starting temperature 1200 K) at 0.7 K/ps, under 0.3 GPa, and another, PET-MAD, annealed them. VASP, in r²SCAN+rVV10 without spin, then relaxed each glass's atoms and volume at 0 K. The melts were cooled under a load, which was chosen to bring six trial glasses near their measured densities. So fast a quench leaves more disorder than a real glass has, and the composition may really crystallise or unmix.", "cell": "Number 1 of 6. One cell's values scatter about the glass's.", "atoms_in_the_cell": {"As": 8, "Ge": 21, "Se": 69}, "structure": {"method": "A learned potential's quench, last relaxed in r²SCAN+rVV10 by our DFT code.", "cubic_cell_side_angstrom": 14.721, "positions_angstrom": {"As": [[6.79, 2.18, 1.61], [14.2, 10.23, 0.09], [4.97, 13.83, 2.38], [8.31, 12.97, 12.3], [0.73, 7.61, 2.21], [3.03, 11.62, 4.81], [9.38, 4.99, 13.75], [10.87, 11.37, 14.01]], "Ge": [[13.26, 13.86, 4.78], [0.84, 6.65, 10.54], [7.86, 1.11, 8.07], [3.37, 3.44, 3.1], [1.35, 12.46, 12.23], [3.16, 10.92, 0.26], [12.14, 11.15, 6.79], [3.9, 7.05, 8.79], [0.24, 3.19, 10.37], [4.44, 10.31, 7.42], [1.8, 0.21, 3.52], [10.26, 3.01, 1.95], [9.02, 6.58, 2.3], [0.5, 4.52, 1.35], [5.29, 4.16, 7.18], [10.7, 6.19, 10.73], [10.35, 14.27, 6.37], [10.93, 8.45, 8.66], [8.4, 9.75, 0.99], [6.64, 10.33, 10.65], [14.5, 0.25, 10.52]], "Se": [[10.13, 8.13, 0.9], [13.01, 9.51, 8.27], [4.72, 11.24, 9.58], [7.66, 9.0, 13.6], [7.22, 8.05, 10.18], [9.01, 4.66, 11.4], [12.82, 12.18, 0.4], [5.34, 11.48, 5.57], [5.69, 1.09, 9.0], [13.69, 7.6, 11.66], [7.01, 5.47, 1.63], [0.49, 5.53, 3.5], [11.2, 12.89, 8.12], [1.67, 12.38, 9.88], [13.55, 0.77, 6.51], [3.25, 4.88, 8.11], [14.43, 14.14, 2.77], [0.25, 10.39, 12.55], [1.16, 11.29, 1.46], [14.15, 12.93, 9.37], [12.92, 2.03, 10.73], [10.65, 13.37, 12.69], [12.38, 1.98, 2.4], [5.27, 6.87, 10.74], [14.69, 5.07, 9.0], [8.61, 1.84, 3.18], [6.94, 9.29, 2.85], [10.99, 13.67, 4.18], [0.05, 6.53, 0.18], [4.96, 11.44, 1.72], [5.82, 5.24, 5.13], [2.43, 5.61, 11.97], [12.54, 5.59, 12.09], [7.85, 0.5, 11.53], [0.17, 14.42, 12.8], [1.06, 3.79, 12.54], [7.27, 4.54, 8.45], [1.61, 2.43, 4.35], [3.35, 8.59, 14.46], [5.1, 8.09, 7.03], [7.04, 5.39, 14.0], [5.26, 2.04, 3.51], [2.9, 14.58, 1.45], [2.73, 3.72, 0.85], [2.16, 10.64, 6.85], [8.01, 14.19, 6.36], [10.35, 8.55, 10.96], [4.79, 1.82, 6.94], [9.2, 9.47, 7.38], [5.91, 10.43, 12.91], [8.36, 3.14, 6.89], [2.67, 13.93, 5.46], [13.67, 2.8, 0.63], [3.49, 12.5, 13.22], [10.48, 10.06, 5.5], [1.97, 8.36, 9.39], [10.8, 5.14, 2.84], [8.56, 11.69, 10.27], [13.99, 11.7, 5.44], [9.44, 0.98, 9.85], [8.3, 7.86, 4.15], [9.28, 11.93, 1.04], [9.66, 2.68, 14.39], [1.55, 1.44, 9.45], [3.18, 7.7, 1.89], [6.46, 14.65, 0.7], [11.02, 6.08, 8.4], [3.63, 5.48, 4.35], [11.37, 1.7, 6.66]]}}, "density": {"method": "The volume that VASP's r²SCAN+rVV10 gave after the learned potential's quench.", "known_error": "It was about 4% under the measured density in 32 chalcogenide glasses and films.", "g_per_cm3": 3.94}, "thermal_conductivity": {"method": "Calculated by the harmonic theory of Allen and Feldman, in r²SCAN+rVV10 without spin, by our plane-wave PAW DFT code. That relaxed the cell's atoms again at its volume, to 0.003 eV/Å, and found its force constants by perturbation theory, at 300 eV and Γ. They were interpolated to 4×4×4 wavevectors, with the long-ranged forces of the Born charges. A mode's diffusivity sums its couplings to the others by the heat flux, and we gave that sum's delta function a Gaussian's standard deviation of 0.39 meV, which is four spacings of the lower half of the modes. The modes have Bose–Einstein statistics, and the structure is frozen at every temperature. Anharmonicity, the long free paths of sound waves, any electrons' heat and a film's interfaces are left out.", "known_error": "It usually reads low, and it failed its check on changes. For about 35 chalcogenide glasses and films at room temperature, it gave a median of about 0.75 of the measured value, and 0.6 to 1.15 for eight in ten. Most bulk selenides read about 0.7, as did Ge₂Sb₂Te₅, the best-measured film, while one laboratory's films and two Te-rich glasses mostly read high. It followed the changes among bulk Ge–Ga–Se glasses, but among like tellurides it did worse than assuming none. Other temperatures are unchecked, and many such glasses soften or crystallise below 600 K.", "at_300_k_w_per_m_k": 0.135, "along_x_y_and_z_at_300_k_w_per_m_k": [0.147, 0.154, 0.103], "by_temperature_w_per_m_k": {"100 K": 0.119, "150 K": 0.128, "200 K": 0.131, "250 K": 0.133, "300 K": 0.135, "400 K": 0.136, "500 K": 0.136, "600 K": 0.137}}, "dielectric_response": {"method": "Perturbation theory in r²SCAN+rVV10 by our DFT code, on one shifted k-point, with the ions' part from the harmonic modes at Γ. One soft mode can dominate that part in a cell.", "known_error": "These weren't checked against measurements, and defect levels in a quenched cell's gap can inflate them. In 99 chalcogenide cells the electronic constant was a median 6% above that of a method in VASP, and the static one 9%.", "electronic_dielectric_constant": 5.79, "static_dielectric_constant": 7.62, "mean_born_charges_e": {"As": 1.6, "Ge": 2.34, "Se": -0.9}}, "run_times": ["r²SCAN+rVV10 relaxation, perturbation theory with a field and Allen–Feldman sums in our DFT code (98 atoms): 1,215 s on 16 vCPUs (AMD EPYC)."]}